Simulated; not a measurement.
{"material": "amorphous Ta₅₄Zr₄₆ oxide", "family": "optical oxide films and glasses", "design": {"base": "Ta", "second": "Zr", "second_percent": 46, "third": null, "third_percent": 0, "fourth": null, "fourth_percent": 0}, "nominal_atomic_percent": {"O": 69.42, "Ta": 16.51, "Zr": 14.07}, "method": "The learned potential PET-MAD-S 1.6 cooled 6 melts of about 99 atoms (starting temperature 4000 to 4500 K) at 89 to 99 K/ps, with its pressure corrected to DFT's, to 45% of their starting temperature, and then to 300 K in a few ps. r²SCAN+rVV10 then relaxed each glass's atoms and volume at 0 K. Springs kept the hot anions from pairing. So fast a quench leaves more disorder than a real glass has, and the composition may really crystallise or unmix. VASP then calculated the cells in r²SCAN+rVV10 at one k-point, without spin. A learned potential proposes how the ions follow a strain or a field, and directions in which it slides are pinned. That can leave one cell's modulus a fifth too high. The moduli are Voigt's averages, an upper bound. Neighbours are counted within 1.32 times the cation's usual distance to its three nearest anions, and their means are over the cations. The mean bond length averages each kind of bond's median. The formation energy is from the elements' crystals and molecules, with no correction. The electrons' responses are plain r²SCAN's. The spectrum is of independent electrons on a finer mesh, with the empty bands raised by HSE06's shift. Tauc's line is fitted where α is 30,000 to 200,000 per cm, and no gap is given where it ends well below the cells' lowest transitions. The index is at 633 nm, from ε∞ in a finite field, with that spectrum's dispersion.", "check_against_measurements": {"summary": "Against measurements on dense films and bulk glasses of oxides and oxynitrides, this method's mean error, and its root-mean-square error in a change, were: density 1% low and 5% (45 cases); Young's modulus 18% low and 21% (29 cases); index 1% high and 3% (34 cases); dielectric constant κ 3% low and 37% (76 cases); Tauc gap 13% low and 23% (31 cases, and 1 with no value). Over amorphous materials of all sorts, they were 1% high and 2% for 50 bond lengths, and 1% high and 13% for 53 coordination numbers. No formation energy or thermal conductivity was compared.", "properties": {"density": {"bar": "met", "least_change_taken_as_resolved": "12%"}, "Young's modulus": {"bar": "missed, with an error in a change of 21% (23% among films), against a bar of 11% and 64% for predicting no change", "least_change_taken_as_resolved": "26%"}, "refractive index": {"bar": "missed, with an error in a change of 4.1% among films, against a bar of 3.5% and 19% for predicting no change", "least_change_taken_as_resolved": "7%"}, "dielectric constant κ": {"bar": "missed, with an error in a change of 37% (45% among films), against a bar of 15% and 90% for predicting no change", "least_change_taken_as_resolved": "57%"}, "Tauc gap": {"bar": "missed, with an error in a change of 23%, against a bar of 9% and 39% for predicting no change", "least_change_taken_as_resolved": "26%"}, "mean bond length": {"bar": "missed, with an error in a change of 2.7% among films, against a bar of 2% and 22% for predicting no change", "least_change_taken_as_resolved": "4%"}, "mean coordination number": {"bar": "missed, with an error in a change of 13% (15% among films), against a bar of 10% and 69% for predicting no change", "least_change_taken_as_resolved": "17%"}}}, "known_limit": "In the comparison with measurements, five of nine films with much La or Zr had a calculated κ of 1.6 to 1.8 times the measured one, though two of LaLuO₃ had a third too little. So a rise in κ that comes from adding either may not be real.", "density_g_per_cm3": {"mean": 6.992, "standard_error": 0.071, "cells": 6}, "youngs_modulus_gpa": {"mean": 116.791, "standard_error": 7.434, "cells": 6}, "refractive_index": {"mean": 2.185, "standard_error": 0.016, "cells": 4}, "static_dielectric_constant": {"mean": 22.092, "standard_error": 1.495, "cells": 4}, "tauc_gap_ev": {"mean": 4.761, "standard_error": 0.026, "cells": 4}, "mean_coordination": {"mean": 6.166, "standard_error": 0.056, "cells": 6}, "mean_bond_length_angstrom": {"mean": 2.052, "standard_error": 0.004, "cells": 6}, "formation_energy_ev_per_atom": {"mean": -3.3, "standard_error": 0.007, "cells": 6}, "neighbours": {"O": {"Ta": {"number": 1.409, "median_distance_angstrom": 1.978}, "Zr": {"number": 1.307, "median_distance_angstrom": 2.133}}, "Ta": {"O": {"number": 5.908, "median_distance_angstrom": 1.978}}, "Zr": {"O": {"number": 6.47, "median_distance_angstrom": 2.133}}}, "spectrum": {"note": "Near and below the gap it includes the defect states that so fast a quench leaves.", "photon_energy_ev": [3.8, 4.3, 4.8, 5.3, 5.8, 6.3, 6.8, 7.3, 7.8], "epsilon_2": [0.0, 0.0, 0.048, 0.702, 2.535, 4.605, 5.782, 6.029, 5.724]}, "notes_on_the_results": {"remarks": ["HSE06's highest filled and lowest empty levels at Γ, which may be a defect's, lie 4.75, 4.65, 4.71, 4.75 eV apart in the cells. It puts the six levels on each side of the gap 1.08 eV further apart, on average, than r²SCAN does.", "Tauc's line is fitted to the cells' mean r²SCAN spectrum of independent electrons, raised by that much, where α is 30,000 to 200,000 cm⁻¹. α first reaches 10,000 cm⁻¹ at 4.95 eV and 100,000 cm⁻¹ at 5.45 eV.", "The cells' own indices are 2.140, 2.196, 2.215, 2.190, and those cells' mean density is 7.021 g/cm³."]}, "run_times": ["melt and quench on the learned potential PET-MAD-S 1.6, 6 runs (98 to 102 atoms): 4,471 to 7,698 s each on 4 vCPUs (AMD EPYC, Intel Xeon).", "r²SCAN+rVV10 relaxation in VASP, 6 runs (98 to 102 atoms): 321 to 2,901 s each on 16 vCPUs (AMD EPYC, Intel Xeon).", "r²SCAN response to a field in VASP, 4 runs (98 atoms): 997 to 3,626 s each on 16 vCPUs (AMD EPYC, Intel Xeon).", "r²SCAN+rVV10 force constants in VASP, 4 runs (98 atoms): 465 to 738 s each on 16 vCPUs (AMD EPYC, Intel Xeon).", "r²SCAN+rVV10 elastic constants in VASP, 6 runs (98 to 102 atoms): 708 to 1,314 s each on 16 vCPUs (AMD EPYC, Intel Xeon).", "HSE06 levels in VASP, 4 runs (98 atoms): 183 to 275 s each on 16 vCPUs (AMD EPYC, Intel Xeon).", "r²SCAN optical spectrum in VASP, 4 runs (98 atoms): 472 to 1,232 s each on 16 vCPUs (AMD EPYC, Intel Xeon)."]}